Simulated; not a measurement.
{"formula": "Rb2AsCl3F2", "space_group": "P-1", "property": "band gap", "method": {"name": "HSE06, without phonons or spin–orbit coupling, but for the values that name the coupling", "program": "dft"}, "notes": ["HSE06's band edges were sought on its k-mesh, at points where the ground state's bands lie at or near their edges, and where its own levels pointed to a narrower gap. So a place that symmetry doesn't fix is usually taken from those bands, and is only rough.", "Coordinates of k are in the reciprocal axes of the conventional cell."], "structure": {"cell": {"a": 7.277, "b": 7.281, "c": 12.766, "alpha": 84.56, "beta": 79.05, "gamma": 60.13}, "sites": [["Rb", "2i", 0.1048, 0.003, 0.6788], ["Rb", "2i", 0.3029, 0.3337, 0.0906], ["Rb", "2i", 0.4359, 0.3347, 0.6863], ["As", "1a", 0, 0, 0], ["As", "2i", 0.2006, 0.3357, 0.3902], ["Cl", "1f", 0.5, 0, 0.5], ["Cl", "2i", 0.1607, 0.6782, 0.885], ["Cl", "2i", 0.1863, 0.6777, 0.4995], ["Cl", "2i", 0.2389, 0.1223, 0.8854], ["Cl", "2i", 0.2843, 0.8, 0.1147], ["F", "2i", 0.0255, 0.5375, 0.307], ["F", "2i", 0.2287, 0.1362, 0.306], ["F", "2i", 0.4271, 0.3363, 0.3057]], "relaxed_in": "r²SCAN+rVV10", "starting_structure": "a guess, made by putting other elements into another crystal's structure, and relaxing or resizing it with learned potentials"}, "values": {"band_gap_eV": 4.31, "gap_type": "indirect", "valence_top_at": "near k = (0.33, −0.33, 0.22)", "conduction_bottom_at": "zone-boundary point k = (0, 0, 0.5)", "least_direct_gap_eV": 4.51, "least_direct_gap_at": "zone-boundary point k = (0.5, 0, 0)", "band_gap_with_spin_orbit_eV": 4.27}, "ground_state": {"method": "r²SCAN+rVV10", "program": "dft", "energy_above_hull_meV_per_atom": 0, "band_gap_eV": 3.68, "magnetic_order": "none"}, "notes_on_the_results": {"notes": ["The gap with spin–orbit coupling is HSE06's, less the 0.04 eV that the coupling takes from the gap in r²SCAN on this structure."], "on_the_method": {"known_error": "In our tests on ten ionic halides to which it gave 4 to 6 eV, HSE06 was 1.1 to 2.6 eV narrower than the measured band gap."}}, "run_times": {"this_property": ["HSE06 single point with band energies (24 atoms, 12 k-points, bands at 8 k-points): 79 s on 16 vCPUs (Intel Xeon).", "r²SCAN single point, 2 runs (24 atoms): 12 s (24 k-points) and 19 s (75 k-points) on 16 vCPUs (Intel Xeon).", "r²SCAN single point with band energies, 2 runs (24 atoms, 24 k-points): 16 s (bands at 90 k-points) and 29 s (bands at 73 k-points) on 16 vCPUs.", "r²SCAN+SOC single point with band energies (24 atoms, 24 k-points, with a search for the band edges over many further k-points): 67 s on 16 vCPUs (Intel Xeon).", "Together these used 59 vCPU-minutes.", "Of these, the runs added for a study of the band edges with spin–orbit coupling (methods run: r²SCAN, r²SCAN+SOC) used 38 vCPU-minutes.", "A calculation may also rest on runs that weren't added for it."]}}